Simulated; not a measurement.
{"series": "The ions of Ir(O)Hₙ, in the gas", "what_changes": "the number of H ligands, n", "about": "These values are gathered from the members' own records, and the series may have further members that aren't given here. A pair of members is compared in the methods that have both. The methods disagree on it if two put it in opposite orders, each by more than any stated margin, and it's otherwise too close to tell if one is within that margin. Signs are counted likewise. A percentage is null where the mean size is within the margin. Agreement between methods doesn't show that they're right.", "quantities": [{"quantity": "the vertical ionisation energy, in eV", "methods_and_checks": ["Single points in PySCF, in a triple-zeta basis with diffuse functions (quadruple zeta for CCSD(T)), on ωB97X-D3(BJ) structures, with a shared spin–orbit shift and, unless the value is vertical, zero-point energy. A member may never have been made. The check that follows covers only the members that are marked as within it. On 24 measured vertical ionisation energies of transition metals' compounds (d⁰ and d¹⁰ halides and oxides, metallocenes and two carbonyls), ωB97M-V is off by a mean of 0.22 eV (2.3%), which passes the limit of 5% that was set beforehand, as do its trends."], "members": [{"member": "IrO", "note": "The methods disagree on the spin of IrO: the doublet is lower in r²SCAN-D4, by up to 0.04 eV. The relaxed IrO is taken as the quartet in every method.", "ωB97M-V": 9.37, "PBE0-D3(BJ)": 9.28, "r²SCAN-D4": 9.15, "B2GP-PLYP-D3(BJ)": 9.45, "CCSD(T)": 9.28}, {"member": "Ir(O)H", "ωB97M-V": 9.37, "PBE0-D3(BJ)": 9.33, "r²SCAN-D4": 9.36, "B2GP-PLYP-D3(BJ)": 9.48, "CCSD(T)": 9.41}, {"member": "Ir(O)H2", "ωB97M-V": 9.8, "PBE0-D3(BJ)": 9.68, "r²SCAN-D4": 9.56, "B2GP-PLYP-D3(BJ)": 9.75, "CCSD(T)": 9.71}], "agreement": {"margin": 0.05, "all methods": {"on_each_member's_sign": {"agree": 3, "disagree": 0}, "on_each_pair's_order": {"agree": 2, "disagree": 0, "too_close_to_tell": 1}}, "PBE0-D3(BJ) against ωB97M-V": {"on_each_member's_sign": {"agree": 3, "disagree": 0}, "on_each_pair's_order": {"agree": 2, "disagree": 0, "too_close_to_tell": 1}, "mean_difference": -0.0833, "mean_absolute_difference_as_percent_of_the_mean_size": 0.9, "mean_absolute_difference_in_changes_between_members_as_percent_of_their_mean_size": 18.6}, "r²SCAN-D4 against ωB97M-V": {"on_each_member's_sign": {"agree": 3, "disagree": 0}, "on_each_pair's_order": {"agree": 2, "disagree": 0, "too_close_to_tell": 1}, "mean_difference": -0.157, "mean_absolute_difference_as_percent_of_the_mean_size": 1.6, "mean_absolute_difference_in_changes_between_members_as_percent_of_their_mean_size": 53.5}, "B2GP-PLYP-D3(BJ) against ωB97M-V": {"on_each_member's_sign": {"agree": 3, "disagree": 0}, "on_each_pair's_order": {"agree": 2, "disagree": 0, "too_close_to_tell": 1}, "mean_difference": 0.0467, "mean_absolute_difference_as_percent_of_the_mean_size": 0.8, "mean_absolute_difference_in_changes_between_members_as_percent_of_their_mean_size": 37.2}, "CCSD(T) against ωB97M-V": {"on_each_member's_sign": {"agree": 3, "disagree": 0}, "on_each_pair's_order": {"agree": 2, "disagree": 0, "too_close_to_tell": 1}, "mean_difference": -0.0467, "mean_absolute_difference_as_percent_of_the_mean_size": 0.8, "mean_absolute_difference_in_changes_between_members_as_percent_of_their_mean_size": 30.2}}}, {"quantity": "the adiabatic ionisation energy, in eV", "methods_and_checks": ["Single points in PySCF, in a triple-zeta basis with diffuse functions (quadruple zeta for CCSD(T)), on ωB97X-D3(BJ) structures, with a shared spin–orbit shift and, unless the value is vertical, zero-point energy. A member may never have been made. Each ion has the lowest form that any start reached. Other isomers weren't searched for, and may lie lower. The check that follows covers only the members that are marked as within it. On 23 measured adiabatic ionisation energies of transition metals' compounds (small oxides, carbonyls, Cp compounds and three monofluorides), ωB97M-V is off by a mean of 0.22 eV (2.9%), which passes the limit of 5% that was set beforehand, as do its trends."], "members": [{"member": "IrO", "note": "The methods disagree on the spin of IrO: the doublet is lower in r²SCAN-D4, by up to 0.04 eV. The relaxed IrO is taken as the quartet in every method.", "ωB97M-V": 9.36, "PBE0-D3(BJ)": 9.28, "r²SCAN-D4": 9.14, "B2GP-PLYP-D3(BJ)": 9.46, "CCSD(T)": 9.27}, {"member": "Ir(O)H", "ωB97M-V": 9.34, "PBE0-D3(BJ)": 9.3, "r²SCAN-D4": 9.34, "B2GP-PLYP-D3(BJ)": 9.48, "CCSD(T)": 9.38}, {"member": "Ir(O)H2", "ωB97M-V": 9.16, "PBE0-D3(BJ)": 9.04, "r²SCAN-D4": 9.02, "B2GP-PLYP-D3(BJ)": 9.17, "CCSD(T)": 9.1}], "agreement": {"margin": 0.05, "all methods": {"on_each_member's_sign": {"agree": 3, "disagree": 0}, "on_each_pair's_order": {"agree": 2, "disagree": 0, "too_close_to_tell": 1}}, "PBE0-D3(BJ) against ωB97M-V": {"on_each_member's_sign": {"agree": 3, "disagree": 0}, "on_each_pair's_order": {"agree": 2, "disagree": 0, "too_close_to_tell": 1}, "mean_difference": -0.08, "mean_absolute_difference_as_percent_of_the_mean_size": 0.9, "mean_absolute_difference_in_changes_between_members_as_percent_of_their_mean_size": 40.0}, "r²SCAN-D4 against ωB97M-V": {"on_each_member's_sign": {"agree": 3, "disagree": 0}, "on_each_pair's_order": {"agree": 2, "disagree": 0, "too_close_to_tell": 1}, "mean_difference": -0.12, "mean_absolute_difference_as_percent_of_the_mean_size": 1.3, "mean_absolute_difference_in_changes_between_members_as_percent_of_their_mean_size": 110.0}, "B2GP-PLYP-D3(BJ) against ωB97M-V": {"on_each_member's_sign": {"agree": 3, "disagree": 0}, "on_each_pair's_order": {"agree": 2, "disagree": 0, "too_close_to_tell": 1}, "mean_difference": 0.0833, "mean_absolute_difference_as_percent_of_the_mean_size": 0.9, "mean_absolute_difference_in_changes_between_members_as_percent_of_their_mean_size": 65.0}, "CCSD(T) against ωB97M-V": {"on_each_member's_sign": {"agree": 3, "disagree": 0}, "on_each_pair's_order": {"agree": 2, "disagree": 0, "too_close_to_tell": 1}, "mean_difference": -0.0367, "mean_absolute_difference_as_percent_of_the_mean_size": 0.7, "mean_absolute_difference_in_changes_between_members_as_percent_of_their_mean_size": 65.0}}}, {"quantity": "the adiabatic electron affinity, in eV", "methods_and_checks": ["Single points in PySCF, in a triple-zeta basis with diffuse functions (quadruple zeta for CCSD(T)), on ωB97X-D3(BJ) structures, with a shared spin–orbit shift and, unless the value is vertical, zero-point energy. A member may never have been made. Each ion has the lowest form that any start reached. Other isomers weren't searched for, and may lie lower. The check that follows covers only the members that are marked as within it. On 36 measured adiabatic electron affinities of transition metals' compounds (mostly oxides and carbonyls, with only two halides), ωB97M-V is off by a mean of 0.20 eV (9.8%), which passes the limit of 12% that was set beforehand, as do its trends."], "members": [{"member": "IrO", "note": "The methods disagree on the spin of IrO: the doublet is lower in r²SCAN-D4, by up to 0.04 eV. The relaxed IrO is taken as the quartet in every method. The spin–orbit shift, which is only rough for a transition metal's ions, is 0.25 eV for this value.", "ωB97M-V": 1.89, "PBE0-D3(BJ)": 1.97, "r²SCAN-D4": 2.22, "B2GP-PLYP-D3(BJ)": 2.02, "CCSD(T)": 2.19}, {"member": "Ir(O)H", "ωB97M-V": 2.07, "PBE0-D3(BJ)": 1.98, "r²SCAN-D4": 1.98, "B2GP-PLYP-D3(BJ)": 2.04, "CCSD(T)": 2.13}, {"member": "Ir(O)H2", "ωB97M-V": 2.16, "PBE0-D3(BJ)": 2.06, "r²SCAN-D4": 2.04, "B2GP-PLYP-D3(BJ)": 2.18, "CCSD(T)": 2.29}], "agreement": {"margin": 0.05, "all methods": {"on_each_member's_sign": {"agree": 3, "disagree": 0}, "on_each_pair's_order": {"agree": 1, "disagree": 2}}, "PBE0-D3(BJ) against ωB97M-V": {"on_each_member's_sign": {"agree": 3, "disagree": 0}, "on_each_pair's_order": {"agree": 2, "disagree": 0, "too_close_to_tell": 1}, "mean_difference": -0.0367, "mean_absolute_difference_as_percent_of_the_mean_size": 4.4, "mean_absolute_difference_in_changes_between_members_as_percent_of_their_mean_size": 66.7}, "r²SCAN-D4 against ωB97M-V": {"on_each_member's_sign": {"agree": 3, "disagree": 0}, "on_each_pair's_order": {"agree": 1, "disagree": 2}, "mean_difference": 0.04, "mean_absolute_difference_as_percent_of_the_mean_size": 8.8, "mean_absolute_difference_in_changes_between_members_as_percent_of_their_mean_size": 166.7}, "B2GP-PLYP-D3(BJ) against ωB97M-V": {"on_each_member's_sign": {"agree": 3, "disagree": 0}, "on_each_pair's_order": {"agree": 2, "disagree": 0, "too_close_to_tell": 1}, "mean_difference": 0.04, "mean_absolute_difference_as_percent_of_the_mean_size": 2.9, "mean_absolute_difference_in_changes_between_members_as_percent_of_their_mean_size": 59.3}, "CCSD(T) against ωB97M-V": {"on_each_member's_sign": {"agree": 3, "disagree": 0}, "on_each_pair's_order": {"agree": 2, "disagree": 1}, "mean_difference": 0.163, "mean_absolute_difference_as_percent_of_the_mean_size": 8.0, "mean_absolute_difference_in_changes_between_members_as_percent_of_their_mean_size": 88.9}}}, {"quantity": "the peak of the total cross section for ionisation by electrons, in Å²", "methods_and_checks": ["The binary-encounter-Bethe (BEB) model, on PySCF's Hartree–Fock orbitals with its threshold moved to DFT's ionisation energy, or on G₀W₀'s levels from ωB97X-D3(BJ). Both have core potentials beyond Ne. On 1 measured peak cross section of a transition metal's compound, BEB on Hartree–Fock's levels is off by 0.30 Å² (2.0%), but that is too few to judge."], "members": [{"member": "IrO", "note": "The methods disagree on the spin of IrO: the doublet is lower in r²SCAN-D4, by up to 0.04 eV. The relaxed IrO is taken as the quartet in every method.", "BEB on Hartree–Fock's levels": 7.46, "BEB on G₀W₀'s levels": 8.83}, {"member": "Ir(O)H", "BEB on Hartree–Fock's levels": 7.36, "BEB on G₀W₀'s levels": 8.66}, {"member": "Ir(O)H2", "BEB on Hartree–Fock's levels": 7.36, "BEB on G₀W₀'s levels": 8.6}], "agreement": {"BEB on G₀W₀'s levels against BEB on Hartree–Fock's levels": {"on_each_member's_sign": {"agree": 3, "disagree": 0}, "on_each_pair's_order": {"agree": 2, "disagree": 0, "too_close_to_tell": 1}, "mean_difference": 1.3, "mean_absolute_difference_as_percent_of_the_mean_size": 17.6, "mean_absolute_difference_in_changes_between_members_as_percent_of_their_mean_size": 130.0}}}, {"quantity": "the mean static electronic polarisability, in Å³", "methods_and_checks": ["ωB97M-V without its VV10 term, in PySCF, with all electrons in x2c-TZVPPall and diffuse functions. The polarisability is the electronic part alone, from the dipole in small static fields. The check that follows covers only the members that are marked as within it. On 16 measured polarisabilities (of hydrides, halides, three metallocenes and OsO4), ωB97M-V is off by a mean of 0.31 Å³ (3.6%), which passes the limit of 6% that was set beforehand, as do its trends."], "members": [{"member": "IrO", "note": "The methods disagree on the spin of IrO: the doublet is lower in r²SCAN-D4, by up to 0.04 eV. The relaxed IrO is taken as the quartet in every method.", "ωB97M-V": 6.28}, {"member": "Ir(O)H", "ωB97M-V": 6.7}, {"member": "Ir(O)H2", "ωB97M-V": 6.41}]}]}